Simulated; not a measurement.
{"formula": "La2YZnS5", "space_group": "Cmc2_1", "property": "orbital make-up of the electronic states", "method": {"name": "r²SCAN, with Löwdin's projections of the states", "program": "our DFT code", "known_error": "In our tests on 61 crystals, our DFT code and VASP agreed within 0.05 eV on a centre and 1 point on a share nine times in ten, but another choice of orbitals often changes a share by 10 to 60% of itself, and typically moves a centre by 0.1 eV, or by 0.3 for an early metal's d and 0.7 for a metal's p."}, "notes": ["Our DFT code projects the states on free atoms' orbitals, made orthogonal by Löwdin's method, and our own script averages over energy, so counts and shares are approximate.", "A shell's centre is the mean energy of the middle 80% of its filled states, over all its element's atoms, and its marks are the means around their 10% and 90% points. Its count includes its share of the bonds, so a formally empty shell has one too.", "In our tests against measurement (in arXiv:1505.05245 and arXiv:2007.11150), r²SCAN put the d states of Zn and Cd 1.6 to 3.2 eV too high.", "Energies are from the Fermi level, and states are counted down to −12 eV, or −17 for La 5d, Y 4d, Zn 3d and S 3p. A shell may have gaps between its marks, so its centre is a mean and needn't be a level. Weight in a distant band can pull a mark far out, and the centre too.", "Densities of states are of both spins, and are converged to about 5%, except beside narrow peaks and in dips. Those at the Fermi level are averaged over about 0.1 eV, so beside a steep edge they take in its tail.", "The rest of the states lies in shells that aren't named, such as most elements' outer s, or in no orbital, as between the atoms. Most metals' empty p shells aren't projected on, so their neighbours' counts and shares take in part of that weight.", "The d shells of La and Y are wide enough to take in part of the neighbours' states, so their weight in the filled states and at the Fermi level can be too high.", "The f shell of La is empty in the free atom, so its count is mixed in from other states, and its weight in the filled states and at the Fermi level depends much on the projection."], "values": {"filled_shells": {"La 5d": {"electrons_per_atom": 1.8, "centre_eV": null, "lower_mark_eV": null, "upper_mark_eV": -1.0}, "La 4f": {"electrons_per_atom": 0.2, "centre_eV": -3.3, "lower_mark_eV": -5.2, "upper_mark_eV": -0.2}, "Y 4d": {"electrons_per_atom": 1.9, "centre_eV": null, "lower_mark_eV": null, "upper_mark_eV": -1.8}, "Zn 3d": {"electrons_per_atom": 10.0, "centre_eV": -8.81, "lower_mark_eV": -9.0, "upper_mark_eV": -8.2}, "S 3p": {"electrons_per_atom": 4.8, "centre_eV": -4.65, "lower_mark_eV": -6.3, "upper_mark_eV": -3.4}}, "states_at_the_fermi_level_per_eV_per_atom": 0.17, "mean_states_per_eV_per_atom_in_ranges_from_the_fermi_level": {"−1.5 to 0 eV": 0.074, "−0.3 to 0 eV": 0.15, "0 to 0.3 eV": 0.27, "0 to 1.5 eV": 2.16}, "shares_at_the_fermi_level_percent": {"La 5d": 48, "La 4f": 19, "Y 4d": 19, "S 3p": 7, "the rest": 7}, "states_at_the_fermi_level_per_eV_per_atom_of_its_element": {"La 5d": 0.37, "La 4f": 0.15, "Y 4d": 0.3, "Zn 3d": 0.001, "S 3p": 0.023}}, "structure": {"cell": {"a": 3.935, "b": 16.959, "c": 12.153}, "sites": [["La", "4a", 0, 0.1163, 0], ["La", "4a", 0, 0.1299, 0.3587], ["Y", "4a", 0, 0.1938, 0.6661], ["Zn", "4a", 0, 0.4533, 0.251], ["S", "4a", 0, 0.0329, 0.6534], ["S", "4a", 0, 0.2955, 0.0109], ["S", "4a", 0, 0.3161, 0.3249], ["S", "4a", 0, 0.3525, 0.6775], ["S", "4a", 0, 0.4928, 0.9219]], "relaxed_in": "r²SCAN", "starting_structure": "a calculated one from the Alexandria database"}, "ground_state": {"method": "r²SCAN", "program": "our DFT code", "energy_above_hull_meV_per_atom": 61, "magnetic_order": "none"}, "notes_on_the_results": {"notes": ["Part of La 5d lies far down, among the s bands, which pull its lower mark down to −12.8 eV, and can pull its centre too, which comes out at −5.20 eV, so neither is given as a value.", "Part of Y 4d lies far down, among the s bands, which pull its lower mark down to −13.4 eV, and can pull its centre too, which comes out at −5.54 eV, so neither is given as a value.", "Within 1.5 eV of the Fermi level the density of states, per eV and atom and averaged over about 0.1 eV, is highest (6.81) at +1.25 eV. It stays above half of that from +1.07 to +1.43 eV. Unaveraged, it is under 0.002, as in a gap or a very light band, from about −2.49 to −1.49 eV."]}, "run_times": {"this_property": ["Our DFT code, r²SCAN single point with density of states (18 atoms, 243 k-points, 1,734-point k-mesh for the density of states): 3.3 min on 16 vCPUs (AMD EPYC)."]}}